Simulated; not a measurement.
{"formula": "YbCuSb2", "space_group": "P4/nmm", "property": "optical response and colour of a metal", "method": {"name": "r²SCAN", "program": "dft", "known_error": "In our tests on 21 metals, its reflectance near 633 nm missed the measured one by 4 percentage points in the median, but by 19 to 28 in copper, TiN and AuAl₂, and in an earlier test by 38 in VN."}, "notes": ["The spectrum is that of independent particles, without local fields or spin–orbit coupling. The free electrons' damping isn't calculated, but taken as 0.1 eV. The transitions between bands are smeared by 0.1 eV, and their lifetimes, which would smooth peaks and dips, are left out.", "A reflectance is a flat surface's at normal incidence, and the colour is that of its mirror reflection in daylight. They and ε are means over polarisations. The film is free-standing and has that mean ε, and the sunlight is AM1.5G. The sphere is far smaller than the wavelength, and a value for a range is a mean over photon energy. The dip is the lowest clear local minimum from 390 to 750 nm, and its place is only rough.", "r²SCAN puts the filled d bands of Cu too high, so any transitions from them begin too low, in a true metal by some tenths of an eV. Correlation, which makes the electrons of a narrow f band heavier, is left out, so the real plasma energies are probably lower. r²SCAN misplaces the f levels of Yb, so the transitions from or to them are unreliable.", "The lowest plasmon is taken as the first energy at which ε₁ rises through zero with an ε₂ under 2, or under 5 if that zero is sharp. The strongest peak of energy loss can lie far higher. Over 8 eV ε₁ often grazes zero, so the plasmon can be many eV wide, and another zero could have counted. Its energy hasn't been tested against measurement.", "The remaining notes are on the crystal's structure and ground state.", "r²SCAN binds trivalent Yb too weakly, by about 0.6 eV for each Yb atom beyond its usual error, and divalent YbCl₂ by 0.4, in our tests against measurement. It also puts Yb's filled 4f levels too high, which narrows the gap of a compound of divalent Yb or closes it."], "values": {"unscreened_plasma_energy_of_free_electrons_eV": 4.18, "least_unscreened_plasma_energy_over_polarisations_eV": 2.59, "polarisation_of_plasmon_and_onset": "across c", "lowest_plasmon_eV": 14.89, "interband_onset_eV": null, "reflectance_percent": {"450 nm": 36, "550 nm": 38, "633 nm": 58, "650 nm": 59}, "permittivity_at_633_nm": {"ε1": -4.7, "ε2": 6.6}, "dip_in_reflectance": {"wavelength_nm": 490, "reflectance_percent": 29}, "interband_ε2": {"0.5 eV": 64, "0.75 eV": 79, "1 eV": 34, "1.25 eV": 21, "1.5 eV": 12, "2 eV": 6.2, "3 eV": 11, "5 eV": 7.8}, "plasmonic_quality_−ε1/ε2_at_633_nm": 0.71, "colour_CIELAB": {"L*": 70, "a*": 15, "b*": 8, "C*": 18}, "sunlight_absorbed_by_an_opaque_piece_percent": 39, "daylight_through_a_10_nm_film_percent": 55, "width_of_hyperbolic_range_eV": 0.0, "absorption_of_a_small_sphere_in_water_um2_per_um3": {"400 to 700 nm": 21, "700 to 1350 nm": 6.1}, "mean_interband_ε2_from_800_to_2500_nm": 42}, "structure": {"origin_choice": 2, "cell": {"a": 4.324, "c": 9.747}, "sites": [["Yb", "2c", 0.25, 0.25, 0.2443], ["Cu", "2a", 0.75, 0.25, 0], ["Sb", "2b", 0.75, 0.25, 0.5], ["Sb", "2c", 0.25, 0.25, 0.8475]], "relaxed_in": "r²SCAN", "starting_structure": "a calculated one from the Materials Project"}, "ground_state": {"method": "r²SCAN", "program": "dft", "energy_above_hull_meV_per_atom": 0, "magnetic_order": "none"}, "notes_on_the_results": {"notes": ["The DFT code found the electrons' ground state again for the spectrum, with its own PAW datasets, at the structure that an earlier build had relaxed. The spectrum's ε₁ includes, at each photon energy, the part from the empty bands above those that are summed, and from the atoms' cores where their datasets allow that.", "The free electrons' plasma energy is 4.18 eV (4.8 across c and 2.6 along c). The plasmon is given for light polarised across c, where the crystal conducts best. That polarisation's ε₁ first rises through zero at 2.41 eV, but with an ε₂ of 5.9 that is too damped to count as a plasmon. The lowest zero that is sharp, or has little loss, is the plasmon at 14.89 eV.", "Up to 8 eV, the mean ε₂ of the transitions between bands has a local peak of 18 at 3.5 eV. For light polarised across c, the ε₂ of the transitions between bands is already over 1 at 0.3 eV, the lowest energy that is looked at, so no onset is given. A clear window, in which it stays under 1 just above the plasmon, is looked for only where the plasmon lies under 5 eV.", "At 633 nm, by axis, ε is −8.6 + 6.2i across c and 3.0 + 7.5i along c. Depending on the polarisation, it reflects 71% across c and 32% along c, a contrast of 39 points.", "Between 0.5 and 5 eV, a small sphere of it in water absorbs with its most prominent peak at 2.16 eV, where its cross-section for each volume is 32 μm² per μm³ and ε is −3.8 + 5.7i for the polarisation that absorbs most. By 5 eV that cross-section has risen further, to 69. The sphere's plasmon needs ε₁ near −3.5 and a small ε₂.", "From 1.75 eV to 2.40 eV, ε₁ is negative for one polarisation and positive for another, and that is the widest of several such stretches. But to count as hyperbolic it has to be larger in size than ε₂ in both, and no such range is 0.05 eV wide. Within that stretch it comes nearest at 2.17 eV, where ε is −3.6 + 5.7i across c and 3.9 + 6.1i along c.", "The remaining notes are on the crystal's structure and ground state.", "Spin–orbit coupling takes the ground state's density of states at the Fermi level from 0.60 to 0.93 per eV per atom. So large a change may come from a sharp peak, and is then unreliable. The coupling's change in the states at the Fermi level is only rough, above all near a band's edge, since its tetrahedra aren't corrected for the bands' curvature."]}, "run_times": {"this_property": ["r²SCAN single point with independent-particle optics (8 atoms, 294 k-points, 63 empty bands, k·p interpolation between 147 of the k-points): 41 s on 16 vCPUs (Intel Xeon)."]}}